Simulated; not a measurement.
{"formula": "ScCrRh4In2", "space_group": "P4/mmm", "property": "magnetic ground state among collinear orders", "method": {"name": "r²SCAN", "program": "dft", "known_error": "On metals of V to Ni other than oxides and halides in our tests, it told rightly whether a magnet has a net moment or is an antiferromagnet in 82 of 96, made strong magnets' net moments 14% too large on average, and gave moments to 13 of 22 that have no magnetic order. Its competing phases and elements may have used any of our builds. Put on one zero, their energies agreed within 0.13 meV per atom in nine of ten, but about one magnetic run in fifty ended in another state."}, "notes": ["The moments are spins alone, and a site's is that within a sphere whose radius is about 0.4 of its atom's shortest bond.", "r²SCAN puts the magnetic metals Cr, Fe and Co too low in energy beside many of their compounds, so one that has been made can seem unstable, most of all where that element is among its competing phases.", "Plain r²SCAN's moments in the antiferromagnetic metals that we tested were about right where the measured ones are large, but 1 to 2 μB too high where those are about 2 μB or less. Plain r²SCAN also gives moments, small or large, to many metals that have no magnetic order."], "caution": "Some of these results are doubtful; see the notes after them.", "structure": {"cell": {"a": 4.476, "c": 6.292}, "sites": [["Sc", "1a", 0, 0, 0], ["Cr", "1d", 0.5, 0.5, 0.5], ["Rh", "4i", 0, 0.5, 0.2576], ["In", "1b", 0, 0, 0.5], ["In", "1c", 0.5, 0.5, 0]], "relaxed_in": "r²SCAN", "starting_structure": "a calculated one from the Open Quantum Materials Database"}, "values": {"magnetic_order": "antiferromagnetic", "kind_of_order_is_decided_in_this_method": true, "net_moment_μB_per_formula_unit": 0.0, "site_moments_μB": {"Cr": [3.21, -3.21]}, "list_of_orders": [{"order": "the ground state's order (spins opposed in half of the Cr–Cr pairs at 4.49 Å and all at 6.26 Å)", "energy_meV_per_magnetic_atom": -71}, {"order": "spins opposed in half of the Cr–Cr pairs at 4.49 Å and none at 6.26 Å", "energy_meV_per_magnetic_atom": -44}, {"order": "spins opposed in none of the Cr–Cr pairs at 4.49 Å and all at 6.26 Å", "energy_meV_per_magnetic_atom": -27}, {"order": "spins opposed in all of the Cr–Cr pairs at 4.49 Å and all at 6.26 Å", "energy_meV_per_magnetic_atom": -24}, {"order": "parallel spins", "energy_meV_per_magnetic_atom": 0}]}, "ground_state": {"method": "r²SCAN", "program": "dft", "energy_above_hull_meV_per_atom": 3}, "notes_on_the_results": {"notes": ["By their coarse meshes of k-points, the list's energies can be several meV off.", "Spins are opposed in half of the Cr–Cr pairs at 4.48 Å and in all at 6.29 Å. The spins form alternating (101) layers, 3.6 Å apart.", "This is the lowest state found from six collinear starts. The list's distances and energies, per Cr, are from rougher runs with fewer k-points, on the structure relaxed from parallel spins. With the two compared states relaxed and with the full k-points, this state lies 69 meV per Cr below parallel spins. The list leaves out further states, from −4.5 up."]}}